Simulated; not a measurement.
{"formula": "ZrMo2", "space_group": "Fd-3m", "property": "a calculation that gave no result", "of": "relaxed structure and ground state", "method": {"name": "AM05", "program": "VASP 6.6.1", "in_general": "The crystal is relaxed with density functional theory in VASP, a plane-wave PAW code, using AM05, a GGA functional, with spin. DFT starts from a learned potential's guess (PET-MAD or PET-OMat) where that lies near the starting structure, and from the starting structure too where the guess goes far. A few collinear magnetic orders are tried wherever a moment survives, and the relaxation keeps the starting symmetry unless such an order lowers it. All this is at 0 K, for perfectly ordered crystals, without zero-point energy, spin–orbit coupling, a Hubbard U or long-range dispersion forces. VASP gives the energies, forces and stresses, and our own optimiser moves the atoms and the cell, with the stress corrected for the finite cutoff."}, "notes": ["Its times may leave out other runs that it had begun."], "structure": {"relaxed_in": null, "starting_structure": "a measured one from the Crystallography Open Database", "before_relaxation": {"space_group": "Fd-3m", "origin_choice": 2, "cell": {"a": 7.587}, "sites": [["Zr", "8a", 0.125, 0.125, 0.125], ["Mo", "16d", 0.5, 0.5, 0.5]]}}, "notes_on_the_results": {"notes": ["The electrons did not reach self-consistency."]}, "run_times": {"this_calculation": ["VASP, AM05 single point, with its SCF unconverged, 2 runs (6 atoms, 4×4×4 k-mesh, spin-polarised, light settings): 11 to 12 min each on 16 vCPUs (Intel Xeon).", "VASP, check of an input that wasn't run, unfinished: 2 s on 16 vCPUs (Intel Xeon).", "Together these used 6.2 vCPU-hours."]}}